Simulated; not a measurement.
{"formula": "SmCuPb", "space_group": "P6_3/mmc", "property": "optical response and colour of a metal", "method": {"name": "r²SCAN", "program": "our DFT code", "known_error": "In our tests on 21 metals, its reflectance near 633 nm missed the measured one by 4 percentage points in the median, but by 19 to 28 in copper, TiN and AuAl₂, and in an earlier test by 38 in VN."}, "notes": ["The spectrum is that of independent particles, without local fields or spin–orbit coupling. The free electrons' damping isn't calculated, but taken as 0.1 eV. The transitions between bands are smeared by 0.1 eV, and their lifetimes, which would smooth peaks and dips, are left out.", "A reflectance is a flat surface's at normal incidence, and the colour is that of its mirror reflection in daylight. They and ε are means over polarisations. The film is free-standing and has that mean ε, and the sunlight is AM1.5G. The sphere is far smaller than the wavelength, and a value for a range is a mean over photon energy. The dip is the lowest clear local minimum from 390 to 750 nm, and its place is only rough.", "r²SCAN puts the filled d bands of Cu too high, so any transitions from them begin too low, in a true metal by some tenths of an eV. The 4f electrons of Sm are held in the core, so every transition from or to them is missing.", "The lowest plasmon is taken as the first energy at which ε₁ rises through zero with an ε₂ under 2, or under 5 if that zero is sharp. The strongest peak of energy loss can lie far higher. Over 8 eV ε₁ often grazes zero, so the plasmon can be many eV wide, and another zero could have counted. Its energy hasn't been tested against measurement.", "The remaining notes are on the crystal's structure and ground state.", "A real form can lie above another if it is made at high pressure or temperature. DFT can also misrank two forms, as r²SCAN puts rutile above anatase, and hcp Co above bcc.", "Sm is calculated as trivalent, with its 4f electrons held in the core, so their moment and levels are left out. Its PAW file is pslibrary's, regenerated with an added f projector that was set by agreement with VASP.", "The ground state's values with spin–orbit coupling are our DFT code's without it, plus the changes that VASP finds in r²SCAN, since our DFT code can't add it with our PAW files that hold 4f electrons in the core."], "structure": {"cell": {"a": 4.581, "c": 7.78}, "sites": [["Sm", "2a", 0, 0, 0], ["Cu", "2c", "1/3", "2/3", 0.25], ["Pb", "2d", "1/3", "2/3", 0.75]], "relaxed_in": "r²SCAN", "starting_structure": "a calculated one from the Materials Project"}, "values": {"unscreened_plasma_energy_of_free_electrons_eV": 2.85, "least_unscreened_plasma_energy_over_polarisations_eV": 2.01, "polarisation_of_plasmon_and_onset": "across c", "lowest_plasmon_eV": 13.33, "interband_onset_eV": null, "reflectance_percent": {"450 nm": 37, "550 nm": 45, "633 nm": 52, "650 nm": 55}, "permittivity_at_633_nm": {"ε1": -2.2, "ε2": 15}, "dip_in_reflectance": {"wavelength_nm": 450, "reflectance_percent": 37}, "interband_ε2": {"0.5 eV": 15, "0.75 eV": 18, "1 eV": 49, "1.25 eV": 29, "1.5 eV": 26, "2 eV": 14, "3 eV": 13, "5 eV": 10}, "plasmonic_quality_−ε1/ε2_at_633_nm": 0.15, "colour_CIELAB": {"L*": 73, "a*": 3, "b*": 8, "C*": 9}, "sunlight_absorbed_by_an_opaque_piece_percent": 47, "daylight_through_a_10_nm_film_percent": 34, "width_of_hyperbolic_range_eV": 0.01, "absorption_of_a_small_sphere_in_water_um2_per_um3": {"400 to 700 nm": 17, "700 to 1350 nm": 4.4}, "mean_interband_ε2_from_800_to_2500_nm": 29}, "ground_state": {"method": "r²SCAN", "program": "our DFT code", "energy_above_hull_meV_per_atom": 70, "magnetic_order_without_4f_moments": "none"}, "notes_on_the_results": {"notes": ["The free electrons' plasma energy is 2.85 eV (3.2 across c and 2.0 along c). The plasmon is given for light polarised across c, where the crystal conducts best. That polarisation's ε₁ first rises through zero at 0.62 eV, but with an ε₂ of 16 that is too damped to count as a plasmon. The lowest zero that is sharp, or has little loss, is the plasmon at 13.33 eV.", "Up to 8 eV, the mean ε₂ of the transitions between bands has local peaks of 49 at 1.0 eV and 14 at 3.2 eV. For light polarised across c, the ε₂ of the transitions between bands is already over 1 at 0.3 eV, the lowest energy that is looked at, so no onset is given. A clear window, in which it stays under 1 just above the plasmon, is looked for only where the plasmon lies under 5 eV.", "Between 0.5 and 5 eV, a small sphere of it in water absorbs with its most prominent peak at 2.53 eV, where its cross-section for each volume is 20 μm² per μm³ and ε is 2.0 + 9.1i for the polarisation that absorbs most. By 5 eV that cross-section has risen further, to 52. The sphere's plasmon needs ε₁ near −3.5 and a small ε₂.", "From 3.31 eV to 4.27 eV, ε₁ is negative for one polarisation and positive for another, and that is the widest of several such stretches. But to count as hyperbolic it has to be larger in size than ε₂ in both, and no such range is 0.05 eV wide. Within that stretch it comes nearest at 3.67 eV, where ε is 2.9 + 14i across c and −2.9 + 14i along c.", "The remaining notes are on the crystal's structure and ground state.", "The crystal lies 70 meV per atom above another structure of this formula, one from OQMD in space group F-43m."]}, "run_times": {"this_property": ["Our DFT code, r²SCAN single point with independent-particle optics (6 atoms, 600 k-points, 50 empty bands, k·p interpolation between the k-points): 7.4 min on 4 vCPUs (AMD EPYC)."]}}